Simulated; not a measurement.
{"formula": "HfZnAl4", "space_group": "Cmmm", "property": "optical response and colour of a metal", "method": {"name": "r²SCAN", "program": "dft", "known_error": "In our tests on 21 metals, its reflectance near 633 nm missed the measured one by 4 percentage points in the median, but by 19 to 28 in copper, TiN and AuAl₂, and in an earlier test by 38 in VN."}, "notes": ["The spectrum is that of independent particles, without local fields or spin–orbit coupling. The free electrons' damping isn't calculated, but taken as 0.1 eV. The transitions between bands are smeared by 0.1 eV, and their lifetimes, which would smooth peaks and dips, are left out.", "A reflectance is a flat surface's at normal incidence, and the colour is that of its mirror reflection in daylight. They and ε are means over polarisations. The film is free-standing and has that mean ε, and the sunlight is AM1.5G. The sphere is far smaller than the wavelength, and a value for a range is a mean over photon energy.", "The lowest plasmon is taken as the first energy at which ε₁ rises through zero with an ε₂ under 2, or under 5 if that zero is sharp. The strongest peak of energy loss can lie far higher. Over 8 eV ε₁ often grazes zero, so the plasmon can be many eV wide, and another zero could have counted. Its energy hasn't been tested against measurement."], "values": {"unscreened_plasma_energy_of_free_electrons_eV": 4.98, "least_unscreened_plasma_energy_over_polarisations_eV": 4.24, "polarisation_of_plasmon_and_onset": "along a", "lowest_plasmon_eV": 16.24, "interband_onset_eV": null, "reflectance_percent": {"450 nm": 68, "550 nm": 67, "633 nm": 66, "650 nm": 66}, "permittivity_at_633_nm": {"ε1": -2.5, "ε2": 44}, "interband_ε2": {"0.5 eV": 54, "0.75 eV": 50, "1 eV": 40, "1.25 eV": 39, "1.5 eV": 46, "2 eV": 42, "3 eV": 22, "5 eV": 7.9}, "plasmonic_quality_−ε1/ε2_at_633_nm": 0.06, "colour_CIELAB": {"L*": 86, "a*": -1, "b*": -1, "C*": 2}, "sunlight_absorbed_by_an_opaque_piece_percent": 34, "daylight_through_a_10_nm_film_percent": 9, "width_of_hyperbolic_range_eV": 0.0, "absorption_of_a_small_sphere_in_water_um2_per_um3": {"400 to 700 nm": 7.7, "700 to 1350 nm": 3.1}, "mean_interband_ε2_from_800_to_2500_nm": 45}, "structure": {"cell": {"a": 4.047, "b": 12.279, "c": 3.968}, "sites": [["Hf", "2a", 0, 0, 0], ["Zn", "2c", 0.5, 0, 0.5], ["Al", "4i", 0, 0.3348, 0], ["Al", "4j", 0, 0.1698, 0.5]], "relaxed_in": "r²SCAN", "starting_structure": "a calculated one from the Alexandria database"}, "ground_state": {"method": "r²SCAN", "program": "dft", "energy_above_hull_meV_per_atom": 90, "magnetic_order": "none"}, "notes_on_the_results": {"notes": ["The free electrons' plasma energy is 4.98 eV (5.9 along a, 4.7 along b and 4.2 along c). The plasmon is given for light polarised along a, where the crystal conducts best. That polarisation's ε₁ first rises through zero at 1.13 eV, but with an ε₂ of 28 that is too damped to count as a plasmon. The lowest zero that is sharp, or has little loss, is the plasmon at 16.24 eV.", "Up to 8 eV, the mean ε₂ of the transitions between bands has a local peak of 48 at 1.7 eV. For light polarised along a, the ε₂ of the transitions between bands is already over 1 at 0.3 eV, the lowest energy that is looked at, so no onset is given. A clear window, in which it stays under 1 just above the plasmon, is looked for only where the plasmon lies under 5 eV.", "At 633 nm, by axis, ε is 5.3 + 48i along a, −15 + 47i along b and 2.7 + 36i along c. Depending on the polarisation, it reflects 65% along a, 72% along b and 62% along c, a contrast of 10 points.", "The absorption of a small sphere of it in water has no strong, clear peak between 0.5 and 5 eV, but rises to 49 μm² per μm³ by 5 eV. The sphere's plasmon needs ε₁ near −3.5 and a small ε₂.", "From 1.66 eV to 2.33 eV, ε₁ is negative for one polarisation and positive for another, and that is the widest of several such stretches. But to count as hyperbolic it has to be larger in size than ε₂ in both, and no such range is 0.05 eV wide. Within that stretch it comes nearest at 1.86 eV, where ε is 12 + 45i along a, −14 + 54i along b and 2.3 + 39i along c."]}, "run_times": {"this_property": ["r²SCAN single point with independent-particle optics (6 atoms, 648 k-points, 324-point k-mesh for the optics, 61 bands, k·p interpolation between the k-points): 27 s on 4 vCPUs (AMD EPYC)."]}}